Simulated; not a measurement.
{"formula": "KCuSbBr6", "space_group": "C2", "property": "refractive index and optical absorption", "method": {"name": "r²SCAN+rVV10 by independent particles, moved to HSE06's gap, without excitons, local fields, phonons or spin–orbit coupling", "program": "dft", "known_error": "We have no test on magnets, and in our tests on 54 other crystals with direct gaps over 1.2 eV, it missed the refractive index measured below the gap by 3% on average."}, "notes": ["The onsets share the error of HSE06's gap. In our tests on 44 magnetic insulators of 3d metals, HSE06 missed the measured gap, mostly an edge of absorption, by 0.7 eV on average, and was usually too wide.", "The remaining notes are on the crystal's structure and ground state.", "r²SCAN binds monovalent Cu in halides too weakly against divalent Cu and the metal, by 0.3 to 0.5 eV for each Cu atom in our tests against measurement. So it makes the real CuCl, CuBr and CuI unstable, and halides with less Cu too stable.", "Without a U, the gap in r²SCAN+rVV10 of a compound with moments on an open d shell can be several times too narrow.", "r²SCAN+rVV10 can choose the wrong magnetic order, or give one to a crystal that really has none."], "caution": "Some of these results are doubtful; see the notes after them.", "structure": {"cell": {"a": 7.323, "b": 11.773, "c": 6.864, "beta": 95.63}, "sites": [["K", "2a", 0, 0, 0], ["Cu", "2b", 0, 0.3161, 0.5], ["Sb", "2b", 0, 0.6594, 0.5], ["Br", "4c", 0.1183, 0.4594, 0.7357], ["Br", "4c", 0.183, 0.8011, 0.7544], ["Br", "4c", 0.1757, 0.1696, 0.6948]], "relaxed_in": "r²SCAN+rVV10", "starting_structure": "a calculated one from the Alexandria database"}, "values": {"refractive_index_at_long_wavelengths": 2.1, "electronic_permittivity": 4.4, "refractive_index_at_589_nm": 2.12, "refractive_index_at_589_nm_by_polarisation": {"at 39° from a": 1.94, "along b": 2.19, "at 44° from c": 2.21}, "birefringence_at_long_wavelengths": 0.135, "birefringence_at_589_nm": 0.263, "abbe_number": null, "onset_of_direct_absorption_at_1_per_μm_eV": 1.48, "onset_above_band_gap_eV": 0.11, "onset_of_direct_absorption_at_10_per_μm_eV": 3.98, "direct_absorption_at_589_nm_per_μm": 1.9, "efficiency_of_an_ideal_solar_cell_0.5_μm_thick_by_direct_absorption_percent": 21.9}, "ground_state": {"method": "r²SCAN+rVV10", "program": "dft", "energy_above_hull_meV_per_atom": 60, "magnetic_order": "antiferromagnetic", "kind_of_order_is_decided_in_this_method": false}, "notes_on_the_results": {"notes": ["Every transition is moved up by 0.92 eV, which makes the least direct gap 1.48 eV, as in HSE06. The band gap in HSE06 is 1.37 eV, and without phonons nothing is absorbed between the two.", "The transition across r²SCAN+rVV10's least direct gap is weak: its Kane energy 2|p|²/m is 0.01 eV, as a mean over polarisations. The first transition at that point whose mean Kane energy is 1 eV or more lies 2.75 eV higher.", "The polarisations' onsets lie close together: their spread, from where one reaches 1 per μm to where all do, is 0.06 eV.", "Up to 8 eV, the mean ε₂, smoothed by 0.1 eV, has 5 peaks, of which the lowest in energy and the most prominent are 0.66 at 1.6 eV, 1.1 at 2.8 eV, 6.5 at 4.6 eV and 5.3 at 5.8 eV.", "Light of 589 nm lies above the direct gap, so the index there is the real part of a complex one, which we haven't tested and which can change fast with the wavelength. The mean index rises by 0.1874 from 656 to 486 nm, for an Abbe number of 6.0, which doesn't count, since the crystal absorbs at or near those wavelengths.", "Sunlight (AM1.5G) offers 34.0 mA/cm² above the band gap of 1.37 eV, of which a film 500 nm thick on a mirror, with no reflection at its front, absorbs 22.4 by direct transitions. With only the radiative loss of a perfect absorber with that gap, a film's efficiency would be 21.9%. That is as uncertain as the absorption near the edge.", "The shift exceeds the gap that it corrects, so the strength of the absorption near the edge is uncertain. Where that absorption is strong, the index is uncertain too, even at long wavelengths. In a magnet one shift for all transitions is crude, and those within an ion's own shell, which colour many such crystals, are missing. If p, d or f levels of Sb form a band edge, spin–orbit coupling mixes them, which can brighten a weak or forbidden transition, though not one that parity forbids.", "The remaining notes are on the crystal's structure and ground state.", "The magnetic order is undecided, since the lowest states are too close to rank with confidence.", "The gap depends on the order: in r²SCAN+rVV10 and on the same k-points, another state, with a net moment of 1.0 μB per formula unit, has a gap that is 0.12 eV narrower."]}, "run_times": {"this_property": ["HSE06 single point with band energies (18 atoms, 12 k-points, bands at 7 k-points, spin-polarised): 44 s on 16 vCPUs (AMD EPYC).", "r²SCAN+rVV10 single point with independent-particle optics (18 atoms, 64 k-points, 187 bands, k·p interpolation between the k-points, spin-polarised): 3.0 min on 16 vCPUs (Intel Xeon).", "r²SCAN+rVV10 single point with independent-particle optics (18 atoms, 64 k-points, 1 k-point for the optics, 30 empty bands, spin-polarised): 66 s on 16 vCPUs (Intel Xeon).", "Together these used 77 vCPU-minutes."]}}